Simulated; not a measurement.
{"formula": "SrIn2O4", "space_group": "Pnma", "property": "orbital make-up of the electronic states", "method": {"name": "r²SCAN, with Löwdin's projections of the states", "program": "our DFT code", "known_error": "In our tests on 61 crystals, our DFT code and VASP agreed within 0.05 eV on a centre and 1 point on a share nine times in ten, but another choice of orbitals often changes a share by 10 to 60% of itself, and typically moves a centre by 0.1 eV, or by 0.3 for an early metal's d and 0.7 for a metal's p."}, "notes": ["Our DFT code projects the states on free atoms' orbitals, made orthogonal by Löwdin's method, and our own script averages over energy, so counts and shares are approximate.", "A shell's centre is the mean energy of the middle 80% of its filled states, over all its element's atoms, and its marks are the means around their 10% and 90% points. Its count includes its share of the bonds, so a formally empty shell has one too.", "What a shell has below the lowest energy that is counted, as in the 2s bands of N, O and F, is left out, so its count can be short.", "Energies are from the valence-band top, and states are counted down to −12 eV, or −17 for In 5s. A shell may have gaps between its marks, so its centre is a mean and needn't be a level. Weight in a distant band can pull a mark far out, and the centre too.", "The shares of the highest filled and the lowest empty state are means over any states that are degenerate with them. Those within 0.3 eV can differ, since a flatter band nearby can outweigh that state.", "The empty d shell of Sr is projected on for the shares, and not for the counts.", "The d shell of Sr is wide enough to take in part of the neighbours' states, so its weight in the filled states can be too high.", "These states are calculated without spin–orbit coupling, which would split In 5p.", "The remaining notes are on the crystal's structure and ground state.", "The gap in r²SCAN is typically 20 to 30% too narrow, by our tests."], "caution": "Some of these results are doubtful; see the notes after them.", "values": {"filled_shells": {"In 5s": {"electrons_per_atom": 0.6, "centre_eV": -4.33, "lower_mark_eV": -4.9, "upper_mark_eV": -3.1}, "In 5p": {"electrons_per_atom": 0.7, "centre_eV": -2.52, "lower_mark_eV": -3.9, "upper_mark_eV": -1.2}, "O 2p": {"electrons_per_atom": 5.0, "centre_eV": -1.57, "lower_mark_eV": -3.9, "upper_mark_eV": -0.2}}, "shares_within_0.3_eV_of_the_valence_band_top_percent": {"O 2p": 94, "Sr 4d": 1, "the rest": 4}, "shares_within_0.3_eV_of_the_conduction_band_bottom_percent": {"In 5s": 34, "O 2p": 13, "In 5p": 2, "Sr 4d": 1, "the rest": 51}, "shares_of_the_highest_filled_state_percent": {"O 2p": 94, "Sr 4d": 1, "the rest": 4}, "shares_of_the_lowest_empty_state_percent": {"In 5s": 35, "O 2p": 8, "In 5p": 1, "the rest": 55}}, "structure": {"cell": {"a": 9.85, "b": 3.276, "c": 11.531}, "sites": [["Sr", "4c", 0.2442, 0.25, 0.1526], ["In", "4c", 0.0695, 0.25, 0.3887], ["In", "4c", 0.0812, 0.25, 0.8939], ["O", "4c", 0.0805, 0.25, 0.5745], ["O", "4c", 0.2933, 0.25, 0.8334], ["O", "4c", 0.3792, 0.25, 0.5211], ["O", "4c", 0.4774, 0.25, 0.2828]], "relaxed_in": "r²SCAN", "starting_structure": "a measured one from the Crystallography Open Database"}, "ground_state": {"method": "r²SCAN", "program": "our DFT code", "energy_above_hull_meV_per_atom": 0, "magnetic_order": "none"}, "notes_on_the_results": {"notes": ["The rest of the states lies in shells that aren't named, such as most elements' outer s, or in no orbital, as between the atoms. At the conduction-band bottom it is so large that the named shells are a poor description. Most metals' empty p shells aren't projected on, so their neighbours' counts and shares take in part of that weight."]}, "run_times": {"this_property": ["Our DFT code, r²SCAN single point with density of states, 2 runs (28 atoms, 72 k-points, 510-point k-mesh for the density of states): 66 to 85 s each on 16 vCPUs (AMD EPYC).", "Of these, the runs added for the analysis of the shells used 18 vCPU-minutes.", "Of these, the runs added for the analysis of the band edges used 23 vCPU-minutes."]}}